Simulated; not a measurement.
{"formula": "K2Y2ZrS6", "space_group": "C2/m", "property": "refractive index and optical absorption", "method": {"name": "r²SCAN+rVV10 by independent particles, moved to HSE06's gap, without excitons, local fields, phonons or spin–orbit coupling", "program": "dft", "known_error": "In our tests on 54 crystals with direct gaps over 1.2 eV, it missed the refractive index measured below the gap by 3% on average, while Abbe numbers were about a quarter too high, and absorption near the edge was often only half the measured."}, "notes": ["The onsets share the error of HSE06's gap. In our tests on 150 semiconductors to which it gave 1 to 4 eV, HSE06 missed the measured gap by 0.3 eV on average, and was up to about 1 eV too narrow in ionic ones.", "Coordinates of k are in the reciprocal axes of the conventional cell.", "The remaining notes are on the crystal's structure and ground state.", "The gap in r²SCAN+rVV10 is typically 20 to 30% too narrow, by our tests."], "values": {"refractive_index_at_long_wavelengths": 2.24, "electronic_permittivity": 5.0, "refractive_index_at_589_nm": 2.38, "refractive_index_at_589_nm_by_polarisation": {"perpendicular to the ab plane": 2.23, "along a": 2.44, "along b": 2.45}, "birefringence_at_long_wavelengths": 0.169, "birefringence_at_589_nm": 0.227, "abbe_number": 11, "onset_of_direct_absorption_at_1_per_μm_eV": 3.5, "onset_above_band_gap_eV": 0.67, "onset_of_direct_absorption_at_10_per_μm_eV": 3.61, "direct_absorption_at_589_nm_per_μm": 0, "efficiency_of_an_ideal_solar_cell_0.5_μm_thick_by_direct_absorption_percent": 1.1}, "structure": {"cell": {"a": 6.783, "b": 11.664, "c": 7.738, "beta": 107.35}, "sites": [["K", "4g", 0, 0.17, 0], ["Y", "4h", 0, 0.3337, 0.5], ["Zr", "2c", 0, 0, 0.5], ["S", "4i", 0.2483, 0, 0.3029], ["S", "8j", 0.2263, 0.1589, 0.698]], "relaxed_in": "r²SCAN+rVV10", "starting_structure": "a calculated one from the Alexandria database"}, "ground_state": {"method": "r²SCAN+rVV10", "program": "dft", "energy_above_hull_meV_per_atom": 0, "magnetic_order": "none"}, "notes_on_the_results": {"notes": ["Every transition is moved up by 0.63 eV, which makes the least direct gap 3.18 eV, as in HSE06. The band gap in HSE06 is 2.83 eV, and without phonons nothing is absorbed between the two.", "The transition across r²SCAN+rVV10's least direct gap, at the zone-boundary point k = (0, 1, 0), is forbidden or nearly so: its Kane energy 2|p|²/m is under 0.01 eV. The first transition at that point whose mean Kane energy is 1 eV or more lies 0.45 eV higher.", "Direct absorption that is under 1 per μm, but can still matter in a thick piece, begins at the least direct gap of 3.18 eV.", "The polarisations' onsets lie close together: their spread, from where one reaches 1 per μm to where all do, is 0.04 eV.", "Up to 10 eV, the mean ε₂, smoothed by 0.1 eV, has peaks of 9.5 at 3.9 eV, 4.6 at 5.0 eV and 7.4 at 7.0 eV.", "Sunlight (AM1.5G) offers 2.9 mA/cm² above the band gap of 2.83 eV, of which a film 500 nm thick on a mirror, with no reflection at its front, absorbs 0.5 by direct transitions. With only the radiative loss of a perfect absorber with that gap, a film's efficiency would be 1.1%. With so indirect a gap a real film also absorbs with a phonon's help, as silicon does, and could be far more efficient."]}, "run_times": {"this_property": ["HSE06 single point with band energies (11 atoms, 36 k-points, bands at 3 k-points): 10 s on 16 vCPUs (AMD EPYC).", "r²SCAN+rVV10 single point with independent-particle optics (11 atoms, 63 k-points, 112 bands, k·p interpolation between the k-points): 56 s on 4 vCPUs (AMD EPYC).", "r²SCAN+rVV10 single point with independent-particle optics (11 atoms, 63 k-points, 1 k-point for the optics, 39 empty bands): 26 s on 4 vCPUs (AMD EPYC).", "Together these used 8.1 vCPU-minutes."]}}